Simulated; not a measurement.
{"series": "a proton's hop in amorphous InGaZn₄O₇, towards the channel's middle, in a stack of amorphous HfO₂ on amorphous InGaZn₄O₇, by its depth at interface 2, amorphous InGaZn₄O₇ over amorphous HfO₂", "what_changes": "its depth, and with it the local bonds and strain, which differ from site to site", "about": "These values are gathered from the members' own records, and the series may have further members that aren't given here. A pair of members is compared in the methods that have both. The methods disagree on it if two put it in opposite orders, each by more than any stated margin, and it's otherwise too close to tell if one is within that margin. Signs are counted likewise. A percentage is null where the mean size is within the margin. Agreement between methods doesn't show that they're right.", "quantities": [{"quantity": "the barrier from the start, in eV", "methods_and_checks": ["Plane-wave PAW DFT, with waves that fade out about a cutoff of 510 eV and end at 561, the one k-point (¼, ¼, ¼) and 0.01 eV of Gaussian smearing. A learned potential proposed each route, and r²SCAN and HSE06 each relaxed its ends and its elastic band, unless a member's note says otherwise. The other hybrids are single points on HSE06's path, and the other functionals on r²SCAN's. Each member has its own lowest route, so the partner atoms can differ, as well as what the series changes. A route has a start and an end. Each is this route's own local minimum, with the reactants or the products side by side, and their lowest form can lie well under it. Against 10 measured activation energies of H₂'s reaction with dangling bonds and of the H's loss, with zero-point terms, HSE06 was 0.35 eV off on average (16% of their size). That missed our marks, but beat predicting no change between like cases. The others' mean misses were: HISS 0.36 eV (17%), r²SCAN 0.39 eV (18%). At the Si and Ge of a channel, its barriers counted from H₂ in the gas were on average 0.33 eV too low (21%), and its energies to free an H atom 0.48 eV too high (18%). Some of the measured barriers count from H₂ dissolved in the oxide, which could move that first error by 0.1 eV (6%) either way. Those are all in Si, SiGe, SiC or SiO₂, and no other material's, passivant's or step's energy was checked."], "members": [{"member": "at a depth of 0.9 Å (O257, which was bonded to two Zn, one Hf and one In)", "note": "The two paths differ in whether O94–Hf178 and Ga3–O67 change, so some of the functionals' spread may come from that.", "HSE06": 0.15, "HISS": 0.15, "r²SCAN": 0.08}, {"member": "at a depth of 2.0 Å (O249, which was bonded to two Zn, one Ga and one In)", "note": "In r²SCAN another route's start, with the reactants placed otherwise, lies 0.50 eV under this one's, so the barrier from there is that much higher.", "HSE06": 0.92, "HISS": 0.94, "r²SCAN": 0.96}, {"member": "at a depth of 2.9 Å (O193, which was bonded to three Zn and one Ga)", "note": "In r²SCAN another route's start, with the reactants placed otherwise, lies 0.14 eV under this one's, so the barrier from there is that much higher. The two paths differ in whether Ga3–O193 changes, so some of the functionals' spread may come from that.", "HSE06": 0.37, "HISS": 0.45, "r²SCAN": 0.34}, {"member": "at a depth of 4.0 Å (O93, which was bonded to two Zn and one Ga)", "HSE06": 0.36, "HISS": 0.37, "r²SCAN": 0.41}, {"member": "at a depth of 6.6 Å (O102, which was bonded to two Zn, one Ga and one In)", "HSE06": 0.18, "HISS": 0.26, "r²SCAN": 0.15}], "agreement": {"margin": 0.05, "all methods": {"on_each_member's_sign": {"agree": 5, "disagree": 0}, "on_each_pair's_order": {"agree": 8, "disagree": 1, "too_close_to_tell": 1}}, "HISS against HSE06": {"on_each_member's_sign": {"agree": 5, "disagree": 0}, "on_each_pair's_order": {"agree": 8, "disagree": 0, "too_close_to_tell": 2}, "mean_difference": 0.038, "mean_absolute_difference_as_percent_of_the_mean_size": 9.6, "mean_absolute_difference_in_changes_between_members_as_percent_of_their_mean_size": 13.3}, "r²SCAN against HSE06": {"on_each_member's_sign": {"agree": 5, "disagree": 0}, "on_each_pair's_order": {"agree": 8, "disagree": 0, "too_close_to_tell": 2}, "mean_difference": -0.008, "mean_absolute_difference_as_percent_of_the_mean_size": 11.1, "mean_absolute_difference_in_changes_between_members_as_percent_of_their_mean_size": 17.9}}}, {"quantity": "the reverse barrier, in eV", "methods_and_checks": ["Plane-wave PAW DFT, with waves that fade out about a cutoff of 510 eV and end at 561, the one k-point (¼, ¼, ¼) and 0.01 eV of Gaussian smearing. A learned potential proposed each route, and r²SCAN and HSE06 each relaxed its ends and its elastic band, unless a member's note says otherwise. The other hybrids are single points on HSE06's path, and the other functionals on r²SCAN's. Each member has its own lowest route, so the partner atoms can differ, as well as what the series changes. A route has a start and an end. Each is this route's own local minimum, with the reactants or the products side by side, and their lowest form can lie well under it. Against 10 measured activation energies of H₂'s reaction with dangling bonds and of the H's loss, with zero-point terms, HSE06 was 0.35 eV off on average (16% of their size). That missed our marks, but beat predicting no change between like cases. The others' mean misses were: HISS 0.36 eV (17%), r²SCAN 0.39 eV (18%). At the Si and Ge of a channel, its barriers counted from H₂ in the gas were on average 0.33 eV too low (21%), and its energies to free an H atom 0.48 eV too high (18%). Some of the measured barriers count from H₂ dissolved in the oxide, which could move that first error by 0.1 eV (6%) either way. Those are all in Si, SiGe, SiC or SiO₂, and no other material's, passivant's or step's energy was checked."], "members": [{"member": "at a depth of 0.9 Å (O257, which was bonded to two Zn, one Hf and one In)", "note": "The two paths differ in whether O94–Hf178 and Ga3–O67 change, so some of the functionals' spread may come from that.", "HSE06": 0.37, "HISS": 0.35, "r²SCAN": 0.35}, {"member": "at a depth of 2.0 Å (O249, which was bonded to two Zn, one Ga and one In)", "note": "In r²SCAN another route's start, with the reactants placed otherwise, lies 0.50 eV under this one's, so the barrier from there is that much higher.", "HSE06": 1.18, "HISS": 1.24, "r²SCAN": 1.19}, {"member": "at a depth of 2.9 Å (O193, which was bonded to three Zn and one Ga)", "note": "In r²SCAN another route's start, with the reactants placed otherwise, lies 0.14 eV under this one's, so the barrier from there is that much higher. The two paths differ in whether Ga3–O193 changes, so some of the functionals' spread may come from that.", "HSE06": 0.16, "HISS": 0.16, "r²SCAN": 0.17}, {"member": "at a depth of 4.0 Å (O93, which was bonded to two Zn and one Ga)", "HSE06": 0.18, "HISS": 0.24, "r²SCAN": 0.17}, {"member": "at a depth of 6.6 Å (O102, which was bonded to two Zn, one Ga and one In)", "HSE06": 0.45, "HISS": 0.49, "r²SCAN": 0.42}], "agreement": {"margin": 0.05, "all methods": {"on_each_member's_sign": {"agree": 5, "disagree": 0}, "on_each_pair's_order": {"agree": 9, "disagree": 0, "too_close_to_tell": 1}}, "HISS against HSE06": {"on_each_member's_sign": {"agree": 5, "disagree": 0}, "on_each_pair's_order": {"agree": 9, "disagree": 0, "too_close_to_tell": 1}, "mean_difference": 0.028, "mean_absolute_difference_as_percent_of_the_mean_size": 7.7, "mean_absolute_difference_in_changes_between_members_as_percent_of_their_mean_size": 9.5}, "r²SCAN against HSE06": {"on_each_member's_sign": {"agree": 5, "disagree": 0}, "on_each_pair's_order": {"agree": 9, "disagree": 0, "too_close_to_tell": 1}, "mean_difference": -0.008, "mean_absolute_difference_as_percent_of_the_mean_size": 3.4, "mean_absolute_difference_in_changes_between_members_as_percent_of_their_mean_size": 4.8}}}, {"quantity": "the reaction energy, in eV", "methods_and_checks": ["Plane-wave PAW DFT, with waves that fade out about a cutoff of 510 eV and end at 561, the one k-point (¼, ¼, ¼) and 0.01 eV of Gaussian smearing. A learned potential proposed each route, and r²SCAN and HSE06 each relaxed its ends and its elastic band, unless a member's note says otherwise. The other hybrids are single points on HSE06's path, and the other functionals on r²SCAN's. Each member has its own lowest route, so the partner atoms can differ, as well as what the series changes. A route has a start and an end. Each is this route's own local minimum, with the reactants or the products side by side, and their lowest form can lie well under it. Against 10 measured activation energies of H₂'s reaction with dangling bonds and of the H's loss, with zero-point terms, HSE06 was 0.35 eV off on average (16% of their size). That missed our marks, but beat predicting no change between like cases. The others' mean misses were: HISS 0.36 eV (17%), r²SCAN 0.39 eV (18%). At the Si and Ge of a channel, its barriers counted from H₂ in the gas were on average 0.33 eV too low (21%), and its energies to free an H atom 0.48 eV too high (18%). Some of the measured barriers count from H₂ dissolved in the oxide, which could move that first error by 0.1 eV (6%) either way. Those are all in Si, SiGe, SiC or SiO₂, and no other material's, passivant's or step's energy was checked."], "members": [{"member": "at a depth of 0.9 Å (O257, which was bonded to two Zn, one Hf and one In)", "note": "The two paths differ in whether O94–Hf178 and Ga3–O67 change, so some of the functionals' spread may come from that.", "HSE06": -0.23, "HISS": -0.2, "r²SCAN": -0.27}, {"member": "at a depth of 2.0 Å (O249, which was bonded to two Zn, one Ga and one In)", "note": "In r²SCAN another route's start, with the reactants placed otherwise, lies 0.50 eV under this one's, so the barrier from there is that much higher.", "HSE06": -0.26, "HISS": -0.3, "r²SCAN": -0.22}, {"member": "at a depth of 2.9 Å (O193, which was bonded to three Zn and one Ga)", "note": "In r²SCAN another route's start, with the reactants placed otherwise, lies 0.14 eV under this one's, so the barrier from there is that much higher. The two paths differ in whether Ga3–O193 changes, so some of the functionals' spread may come from that.", "HSE06": 0.21, "HISS": 0.29, "r²SCAN": 0.17}, {"member": "at a depth of 4.0 Å (O93, which was bonded to two Zn and one Ga)", "HSE06": 0.18, "HISS": 0.12, "r²SCAN": 0.24}, {"member": "at a depth of 6.6 Å (O102, which was bonded to two Zn, one Ga and one In)", "HSE06": -0.27, "HISS": -0.23, "r²SCAN": -0.27}], "agreement": {"margin": 0.05, "all methods": {"on_each_member's_sign": {"agree": 5, "disagree": 0}, "on_each_pair's_order": {"agree": 6, "disagree": 1, "too_close_to_tell": 3}}, "HISS against HSE06": {"on_each_member's_sign": {"agree": 5, "disagree": 0}, "on_each_pair's_order": {"agree": 6, "disagree": 0, "too_close_to_tell": 4}, "mean_difference": 0.01, "mean_absolute_difference_as_percent_of_the_mean_size": 21.7, "mean_absolute_difference_in_changes_between_members_as_percent_of_their_mean_size": 25.7}, "r²SCAN against HSE06": {"on_each_member's_sign": {"agree": 5, "disagree": 0}, "on_each_pair's_order": {"agree": 6, "disagree": 0, "too_close_to_tell": 4}, "mean_difference": 0.004, "mean_absolute_difference_as_percent_of_the_mean_size": 15.7, "mean_absolute_difference_in_changes_between_members_as_percent_of_their_mean_size": 20.0}}}]}